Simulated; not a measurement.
{"material": "amorphous In₅₁Sn₄₉ oxide", "family": "amorphous oxide semiconductors", "design": {"base": "Sn", "second": "In", "second_percent": 51, "third": null, "third_percent": 0, "fourth": null, "fourth_percent": 0}, "nominal_atomic_percent": {"In": 18.58, "O": 63.57, "Sn": 17.85}, "method": "One cell of this glass, which learned potentials quenched from the melt and DFT then relaxed. One cell's values scatter about the glass's. Springs kept the hot anions from pairing. So fast a quench leaves more disorder than a real glass has, and the composition may really crystallise or unmix. VASP then calculated the cells in r²SCAN+rVV10 at one k-point, without spin. A cell counts as relaxed if no force is over 0.15 eV/Å. A learned potential proposes how the ions follow a strain or a field, and directions in which it slides are pinned. That can leave one cell's modulus a fifth too high. The moduli are Voigt's averages, an upper bound. Neighbours are counted within 1.32 times the cation's usual distance to its three nearest anions, and their means are over the cations. The mean bond length averages each kind of bond's median. The formation energy is from the elements' crystals and molecules, whose runs had their own cutoff and k-meshes, with no correction. The electrons' responses are plain r²SCAN's. ε∞ is from our DFT code, by perturbation theory on a 3×3×3 mesh, with the cells as VASP had relaxed them. The ions' part of κ is VASP's, with Born charges from a finite field at one k-point. The spectrum is VASP's, of independent electrons on a 3×3×3 mesh, with the empty bands raised by HSE06's shift. Tauc's line is fitted where α is 30,000 to 200,000 per cm, and no gap is given where it ends well below the cells' lowest transitions. The index is at 633 nm, from our DFT code's ε∞, with that spectrum's dispersion.", "check_against_measurements": {"summary": "Against measurements on dense films and bulk glasses of oxides and oxynitrides, this method's mean error, and its root-mean-square error in a change, were: density 1% low and 5% (45 cases); Young's modulus 18% low and 21% (29 cases); index 1% high and 3% (34 cases); dielectric constant κ 3% low and 37% (76 cases); Tauc gap 13% low and 23% (31 cases, and 1 with no value). Over amorphous materials of all sorts, they were 1% high and 2% for 50 bond lengths, and 1% high and 13% for 53 coordination numbers. No formation energy or thermal conductivity was compared. Those cases had ε∞ from VASP's finite field at one k-point, so the index and κ with our DFT code's ε∞ haven't been compared with measurements.", "properties": {"density": {"bar": "met", "least_change_taken_as_resolved": "12%"}, "Young's modulus": {"bar": "missed, with an error in a change of 21% (23% among films), against a bar of 11% and 64% for predicting no change", "least_change_taken_as_resolved": "26%"}, "refractive index": {"bar": "missed, with an error in a change of 4.1% among films, against a bar of 3.5% and 19% for predicting no change", "least_change_taken_as_resolved": "7%"}, "dielectric constant κ": {"bar": "missed, with an error in a change of 37% (45% among films), against a bar of 15% and 90% for predicting no change", "least_change_taken_as_resolved": "57%"}, "mean bond length": {"bar": "missed, with an error in a change of 2.7% among films, against a bar of 2% and 22% for predicting no change", "least_change_taken_as_resolved": "4%"}, "mean coordination number": {"bar": "missed, with an error in a change of 13% (15% among films), against a bar of 10% and 69% for predicting no change", "least_change_taken_as_resolved": "17%"}}}, "atoms_in_the_cell": {"In": 18, "O": 63, "Sn": 18}, "density_g_per_cm3": 6.978, "youngs_modulus_gpa": 130.121, "mean_coordination": 5.917, "mean_bond_length_angstrom": 2.122, "formation_energy_ev_per_atom": -1.797, "static_dielectric_constant": 18.125, "refractive_index": 2.205, "bulk_modulus_gpa": 141.619, "shear_modulus_gpa": 48.305, "electronic_dielectric_constant": 4.545, "hse06_gap_between_levels_at_gamma_ev": 2.104, "failures": [], "structure_from_the_learned_potential": {"cubic_cell_side_angstrom": 10.762, "positions_angstrom": {"In": [[0.113, 3.948, 9.148], [7.539, 9.086, 6.058], [10.095, 0.357, 4.422], [10.645, 8.212, 1.282], [4.835, 1.534, 5.299], [1.948, 5.354, 5.931], [5.674, 6.015, 5.773], [3.425, 8.513, 6.205], [5.244, 8.968, 3.115], [10.665, 2.812, 6.352], [2.154, 0.673, 8.195], [4.533, 0.879, 0.364], [7.485, 9.597, 0.01], [5.614, 8.217, 8.514], [5.988, 0.554, 8.023], [5.491, 6.229, 0.466], [8.644, 6.499, 10.248], [2.276, 10.286, 3.12]], "O": [[3.626, 2.355, 1.905], [9.171, 5.017, 3.088], [9.443, 7.973, 2.983], [6.258, 3.957, 0.947], [5.495, 4.27, 7.027], [3.756, 6.038, 4.869], [6.453, 2.509, 9.211], [9.238, 0.136, 2.378], [6.552, 7.75, 4.404], [10.334, 6.184, 0.791], [4.333, 7.021, 7.389], [6.929, 9.419, 1.992], [3.079, 10.674, 9.883], [9.008, 1.033, 10.325], [4.054, 1.659, 7.493], [0.949, 10.103, 1.069], [4.028, 7.727, 10.07], [9.097, 2.667, 1.78], [3.37, 8.635, 4.134], [8.02, 4.406, 5.959], [3.783, 10.039, 1.632], [0.914, 2.288, 8.219], [4.722, 7.267, 2.135], [6.759, 2.401, 3.486], [1.731, 7.082, 7.149], [9.052, 6.591, 5.103], [9.235, 8.625, 10.638], [9.972, 8.651, 6.375], [5.374, 9.57, 6.84], [3.819, 5.005, 1.829], [0.655, 9.534, 4.122], [6.608, 1.781, 6.443], [0.234, 10.283, 8.951], [4.187, 3.31, 4.295], [9.073, 2.569, 7.951], [1.259, 6.511, 4.223], [2.071, 9.657, 7.168], [3.607, 2.578, 10.076], [0.919, 1.297, 2.887], [7.912, 10.256, 7.93], [0.691, 2.731, 0.326], [10.51, 0.703, 6.447], [2.731, 4.639, 7.737], [6.782, 7.565, 10.004], [1.688, 5.032, 10.142], [9.834, 7.048, 8.514], [2.906, 0.932, 4.595], [4.423, 5.181, 9.704], [10.617, 4.808, 7.139], [1.502, 7.888, 9.674], [7.864, 5.134, 8.506], [9.166, 4.16, 10.463], [7.114, 7.234, 6.971], [1.97, 7.795, 1.72], [5.754, 10.236, 9.78], [1.418, 4.142, 2.369], [6.523, 5.046, 3.825], [6.575, 1.174, 1.049], [7.426, 6.389, 1.341], [1.519, 3.48, 5.223], [5.513, 0.117, 3.888], [8.122, 10.462, 4.683], [9.617, 2.436, 4.573]], "Sn": [[2.675, 9.024, 0.165], [10.499, 1.063, 1.128], [8.899, 6.058, 7.041], [7.696, 2.685, 0.18], [10.579, 7.825, 4.635], [3.031, 6.709, 3.079], [2.297, 2.631, 3.631], [7.286, 0.421, 2.937], [5.275, 3.719, 2.667], [8.173, 3.648, 4.112], [7.875, 6.698, 3.221], [2.847, 6.365, 8.929], [7.28, 3.42, 7.549], [4.254, 3.548, 8.436], [9.532, 0.631, 8.25], [0.459, 8.505, 8.005], [2.606, 3.749, 0.651], [10.281, 4.345, 1.529]]}}, "structure_relaxed_by_dft": {"cubic_cell_side_angstrom": 10.744, "positions_angstrom": {"In": [[0.113, 3.965, 9.135], [7.524, 9.06, 6.04], [10.086, 0.357, 4.42], [10.625, 8.203, 1.296], [4.829, 1.521, 5.293], [1.933, 5.345, 5.915], [5.648, 6.012, 5.758], [3.414, 8.524, 6.186], [5.226, 8.951, 3.1], [10.644, 2.808, 6.347], [2.146, 0.694, 8.182], [4.53, 0.873, 0.363], [7.476, 9.583, 0.01], [5.61, 8.201, 8.5], [5.966, 0.553, 8.008], [5.488, 6.22, 0.462], [8.631, 6.492, 10.233], [2.277, 10.262, 3.111]], "O": [[3.619, 2.334, 1.904], [9.16, 5.016, 3.097], [9.418, 7.969, 2.99], [6.241, 3.946, 0.941], [5.49, 4.263, 7.005], [3.737, 6.004, 4.849], [6.434, 2.502, 9.193], [9.227, 0.127, 2.367], [6.53, 7.739, 4.405], [10.336, 6.18, 0.794], [4.314, 7.02, 7.37], [6.927, 9.384, 1.992], [3.067, 10.668, 9.867], [8.99, 1.032, 10.311], [4.05, 1.663, 7.473], [0.954, 10.091, 1.063], [4.027, 7.718, 10.056], [9.08, 2.668, 1.79], [3.352, 8.608, 4.119], [8.023, 4.387, 5.946], [3.789, 10.013, 1.625], [0.934, 2.321, 8.201], [4.728, 7.23, 2.143], [6.747, 2.391, 3.474], [1.715, 7.088, 7.102], [9.022, 6.59, 5.103], [9.224, 8.606, 10.623], [9.938, 8.652, 6.364], [5.359, 9.562, 6.814], [3.802, 4.985, 1.822], [0.653, 9.511, 4.107], [6.611, 1.775, 6.426], [0.227, 10.274, 8.95], [4.179, 3.3, 4.295], [9.057, 2.561, 7.949], [1.238, 6.482, 4.189], [2.068, 9.658, 7.168], [3.604, 2.578, 10.056], [0.915, 1.296, 2.887], [7.885, 10.226, 7.922], [0.7, 2.716, 0.318], [10.491, 0.695, 6.45], [2.731, 4.64, 7.717], [6.773, 7.555, 9.996], [1.703, 5.03, 10.128], [9.816, 7.042, 8.498], [2.902, 0.917, 4.594], [4.442, 5.184, 9.668], [10.605, 4.814, 7.124], [1.505, 7.872, 9.642], [7.854, 5.115, 8.498], [9.15, 4.16, 10.455], [7.089, 7.219, 6.976], [1.971, 7.782, 1.712], [5.738, 10.214, 9.763], [1.412, 4.129, 2.373], [6.505, 5.035, 3.821], [6.568, 1.165, 1.047], [7.423, 6.358, 1.339], [1.508, 3.47, 5.211], [5.504, 0.11, 3.884], [8.114, 10.444, 4.678], [9.602, 2.428, 4.569]], "Sn": [[2.669, 9.012, 0.154], [10.488, 1.062, 1.127], [8.877, 6.05, 7.034], [7.682, 2.684, 0.18], [10.56, 7.806, 4.636], [3.02, 6.679, 3.062], [2.296, 2.617, 3.631], [7.278, 0.41, 2.931], [5.266, 3.712, 2.667], [8.161, 3.637, 4.099], [7.851, 6.694, 3.216], [2.851, 6.36, 8.904], [7.269, 3.41, 7.53], [4.253, 3.548, 8.42], [9.499, 0.62, 8.239], [0.454, 8.502, 7.989], [2.592, 3.725, 0.652], [10.263, 4.35, 1.539]]}}, "run_times": ["melt and quench on the learned potential PET-MAD-S 1.6, 3 runs (96 to 99 atoms): 2,203 to 3,297 s each on 16 vCPUs (AMD EPYC, Intel Xeon).", "melt and quench on the learned potential PET-MAD-S 1.6, 2 runs (96 atoms): 10,281 to 11,883 s each on 4 vCPUs (AMD EPYC).", "r²SCAN response to a field in our DFT code, 4 runs (96 to 99 atoms): 30 to 33 s each on one H100."]}